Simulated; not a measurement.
{"formula": "RhPt3In", "space_group": "Cmcm", "property": "electric field gradients and quadrupole couplings", "method": {"name": "r²SCAN", "program": "dft", "known_error": "These runs use the DFT code's usual PAW data, as the ground state did."}, "notes": ["The gradients are for atoms at rest. Vzz is the tensor's principal value of largest size. A coupling is the size of eQVzz/h, for the isotope's tabulated quadrupole moment Q (Stone, IAEA, INDC(NDS)-0833, 2021). A site's number counts its element's sites in the structure's order.", "Spin–orbit coupling is left out, which can move the gradients at and beside Pt and In. In our tests it moved some heavy elements' by next to nothing, and Bi's in Bi₂Se₃ by over half.", "The gradients are those of the magnetic state, whose order, uneven filling of the orbitals or slight distortion can give a site a gradient or an asymmetry that the structure's symmetry forbids. Where it makes a site's atoms differ, the largest is given. An NQR line leaves out the hyperfine field of that order, which would split it.", "The remaining notes are on the crystal's structure and ground state.", "The magnetic orders were compared without spin–orbit coupling, which is strong on Rh, and can change which is lowest.", "r²SCAN can give a metal moments that are too large, or that the real one lacks, and can choose the wrong order."], "caution": "Some of these results are doubtful; see the notes after them.", "values": {"sites": {"Rh": {"Vzz_1e21_V_per_m2": -1.47, "asymmetry": 0.18}, "Pt1": {"Vzz_1e21_V_per_m2": -2.45, "asymmetry": 0.18, "Vzz_axis": "along a"}, "Pt2": {"Vzz_1e21_V_per_m2": 7.23, "asymmetry": 0.03, "Vzz_axis": "along b"}, "Pt3": {"Vzz_1e21_V_per_m2": -4.08, "asymmetry": 0.23, "Vzz_axis": "along c"}, "In": {"Vzz_1e21_V_per_m2": -1.08, "asymmetry": 0.8, "isotope": "115In", "quadrupole_coupling_size_MHz": 20.1, "highest_NQR_line_MHz": 3.17}}}, "structure": {"cell": {"a": 3.957, "b": 19.992, "c": 3.981}, "sites": [["Rh", "4c", 0, 0.1505, 0.25], ["Pt", "4c", 0, 0.5514, 0.25], ["Pt", "4c", 0, 0.7492, 0.25], ["Pt", "4c", 0, 0.951, 0.25], ["In", "4c", 0, 0.3515, 0.25]], "relaxed_in": "r²SCAN", "starting_structure": "a calculated one from the Alexandria database"}, "ground_state": {"method": "r²SCAN", "program": "dft", "energy_above_hull_meV_per_atom": 59, "magnetic_order": "antiferromagnetic"}, "notes_on_the_results": {"notes": ["At Pt1, a coarser mesh of k-points changes the gradient by 19%.", "At Pt3, a coarser mesh of k-points changes the gradient by 6%.", "By Löwdin's projections in the DFT code, Pt1's d orbitals hold 8.99 electrons, and dxy + dx²−y² − (dxz + dyz)/2 − dz² is +0.05, with z along the axis of Vzz; Pt2's d orbitals hold 9.02 electrons, and dxy + dx²−y² − (dxz + dyz)/2 − dz² is −0.03, with z along the axis of Vzz; Pt3's d orbitals hold 8.99 electrons, and dxy + dx²−y² − (dxz + dyz)/2 − dz² is +0.05, with z along the axis of Vzz. These counts move charge from anions to cations, so they compare only between sites with like neighbours, and to about 0.03 electron. A positive imbalance makes Vzz more positive, but uneven p orbitals, which aren't counted, often outweigh it.", "The gradient at Pt1, Pt2 and Pt3 is what is left of large parts that cancel.", "At Rh and In, a coarser mesh of k-points may change the gradient by up to a quarter, or by 0.04 × 10²¹ V/m² where it is small.", "We haven't compared a gradient at Pt1, Pt2 and Pt3 with measurement, so the known error doesn't cover it.", "Where the asymmetry is near 1, Vzz's sign and axis say little.", "The remaining notes are on the crystal's structure and ground state.", "Spin–orbit coupling takes the ground state's largest spin moment from 0.50 to 0.33 μB."]}, "run_times": {"this_property": ["r²SCAN single point with electric field gradients (20 atoms, 576 k-points, spin-polarised): 2.9 min on 16 vCPUs (Intel Xeon).", "r²SCAN single point with electric field gradients on a coarser k-mesh as a check (20 atoms, 280 k-points, spin-polarised): 61 s on 16 vCPUs (Intel Xeon).", "r²SCAN single point (20 atoms, 280 k-points, spin-polarised): 2.0 min on 16 vCPUs (Intel Xeon).", "Together these used 95 vCPU-minutes."]}}